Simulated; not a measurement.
{"formula": "NbPt2Be", "space_group": "P4/mmm", "property": "electric field gradients and quadrupole couplings", "method": {"name": "r²SCAN", "program": "dft", "known_error": "These runs use's own PAW data, which differ from the ground state's."}, "notes": ["The gradients are for atoms at rest. Vzz is the tensor's principal value of largest size. A coupling is the size of eQVzz/h, for the isotope's tabulated quadrupole moment Q (Stone, IAEA, INDC(NDS)-0833, 2021).", "Spin–orbit coupling is left out, which can move the gradients at and beside Pt. In our tests it moved some heavy elements' by next to nothing, and Bi's in Bi₂Se₃ by over half.", "We haven't compared a gradient at Pt with measurement, so the known error doesn't cover it."], "caution": "Some of these results are doubtful; see the notes after them.", "structure": {"cell": {"a": 2.791, "c": 7.032}, "sites": [["Nb", "1a", 0, 0, 0], ["Pt", "2h", 0.5, 0.5, 0.2937], ["Be", "1b", 0, 0, 0.5]], "relaxed_in": "r²SCAN", "starting_structure": "a calculated one from the Open Quantum Materials Database"}, "values": {"sites": {"Nb": {"Vzz_1e21_V_per_m2": -1.09, "asymmetry": 0.0, "isotope": "93Nb", "quadrupole_coupling_size_MHz": 8.43, "highest_NQR_line_MHz": 1.4}, "Pt": {"Vzz_1e21_V_per_m2": -9.28, "asymmetry": 0.0, "Vzz_axis": "along c"}, "Be": {"Vzz_1e21_V_per_m2": -0.01}}}, "ground_state": {"method": "r²SCAN", "program": "dft", "energy_above_hull_meV_per_atom": 0, "magnetic_order": "none"}, "notes_on_the_results": {"notes": ["By Löwdin's projections in the DFT code, Pt's d orbitals hold 8.84 electrons, and dxy + dx²−y² − (dxz + dyz)/2 − dz² is −0.02, with z along the axis of Vzz. These counts move charge from anions to cations, so they compare only between sites with like neighbours, and to about 0.03 electron. A positive imbalance makes Vzz more positive, but uneven p orbitals, which aren't counted, often outweigh it.", "The gradient at Pt is what is left of large parts that cancel.", "At Nb and Be, a coarser mesh of k-points may change the gradient by up to a quarter, or by 0.04 × 10²¹ V/m² where it is small.", "At Be the asymmetry comes out as 0.00, and 9Be's coupling and highest NQR line as 0.0083 and 0.0042 MHz. Only Vzz is given as a value, and it shows only that the gradient is near zero, since in a metal so small a one may be mostly the k-mesh's noise."]}, "run_times": {"this_property": ["r²SCAN single point with electric field gradients (4 atoms, 17,600 k-points): 74 s on 4 vCPUs (Intel Xeon).", "r²SCAN single point with electric field gradients on a coarser k-mesh as a check (4 atoms, 7,056 k-points): 62 s on 4 vCPUs (Intel Xeon).", "r²SCAN single point (4 atoms, 3,888 k-points): 20 s on 4 vCPUs (Intel Xeon).", "Together these used 10 vCPU-minutes."]}}